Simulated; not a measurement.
{"formula": "K2C3O3N3H", "space_group": "Cmcm", "property": "relaxed structure and formation energy", "method": {"name": "r²SCAN", "program": "dft", "known_error": "On compounds other than oxides and halides in our tests, it missed measured formation enthalpies by 0.06 eV per atom and volumes by 1.6% on average. Its competing phases and elements may have used any of our builds. Put on one zero, their energies agreed within 0.13 meV per atom in nine of ten, but about one magnetic run in fifty ended in another state."}, "notes": ["The hull is built from a list of measured and predicted phases of these elements, in the same method. Most of those were relaxed by a learned potential and then loosely by DFT, which in a few left the potential's cell as it was.", "A label such as C1 counts that element's sites, in the structure's order.", "The formation energy is relative to bcc K, graphite, O₂ molecules, N₂ molecules and H₂ molecules.", "Our list of phases has no other structure of this formula, so none was compared.", "The gap in r²SCAN is typically 20 to 30% too narrow, by our tests."], "values": {"formation_energy_eV_per_atom": -1.024, "energy_above_hull_meV_per_atom": 0, "cohesive_energy_eV_per_atom": 5.17, "band_gap_eV": 4.94, "gap_is_direct": false, "least_direct_gap_eV": 4.96, "density_g_per_cm3": 2.3, "volume_Å3_per_atom": 12.37, "magnetic_order": "none", "dimensions_of_bonding": 3, "is_polar": false, "nearest_neighbours_Å": {"N–H": 1.02, "C–O": 1.26, "C–N": 1.34, "K–O": 2.78}, "neighbours": {"K": "6 O (2 at 2.78 and 4 at 2.90 Å) and 2 N at 3.04 Å [2 more N at 3.63 Å]", "C1 and C2": "1 O at 1.26 to 1.27 Å and 2 N at 1.34 to 1.38 Å", "O1 and O2": "1 C at 1.26 to 1.27 Å and 4 K at 2.78 to 2.90 Å", "N1": "1 H at 1.02 Å and 2 C at 1.38 Å (C–N–C 123°)", "N2": "2 C at 1.34 and 1.36 Å (117° apart) and 2 K at 3.04 Å", "H": "1 N at 1.02 Å, facing 1 O at 1.72 Å (N–H···O 180°)"}, "shortest_distances_of_other_pairs_Å": {"K–C": 3.31, "K–K": 3.42}, "lowest_mixture_of_other_formulas": [{"formula": "K2CO3", "space_group": "P2_1/c", "share_of_atoms": 0.5, "formation_energy_eV_per_atom": -1.914, "structure_is_from": "the Materials Project"}, {"formula": "C3H6N6", "space_group": "P2_1/c", "share_of_atoms": 0.208, "formation_energy_eV_per_atom": -0.2}, {"formula": "N2", "space_group": "Pa-3", "share_of_atoms": 0.167, "formation_energy_eV_per_atom": -0.016, "structure_is_from": "the Materials Project"}, {"formula": "C", "share_of_atoms": 0.125}], "energy_above_that_mixture_meV_per_atom": -22}, "measured": ["Measured at 150 K: a = 13.062 Å, b = 6.620 Å and c = 6.817 Å (Nichol et al., Acta Crystallographica B, 2006; COD 2100597). The relaxed volume is 0.7% larger. In the measured cell, the relaxed fractional coordinates put every atom but H within 0.03 Å of its measured place, and every H within 0.19 Å. A measured place of H is often rough, above all where it was found with X-rays, which hardly see H and put it too near the atom that it is bonded to.", "Measured: optical gap 4.94 eV (UV absorption cut-off edge).", "Measured: volume 12.28 Å³/atom (150 K, diffraction).", "Measured: volume 12.45 Å³/atom (293 K, diffraction)."], "structure": {"cell": {"a": 13.087, "b": 6.631, "c": 6.84}, "sites": [["K", "8e", 0.177, 0, 0], ["C", "4c", 0, 0.2455, 0.25], ["C", "8g", 0.0926, 0.5415, 0.25], ["O", "4c", 0, 0.0535, 0.25], ["O", "8g", 0.1726, 0.6467, 0.25], ["N", "4c", 0, 0.6402, 0.25], ["N", "8g", 0.0926, 0.3396, 0.25], ["H", "4c", 0, 0.794, 0.25]], "relaxed_in": "r²SCAN", "before_relaxation": {"source": "a measured one from the Crystallography Open Database", "space_group": "Cmcm", "cell": {"a": 13.062, "b": 6.62, "c": 6.817}, "sites": [["K", "8e", 0.178, 0, 0], ["C", "4c", 0, 0.2483, 0.25], ["C", "8g", 0.0927, 0.5441, 0.25], ["O", "4c", 0, 0.0552, 0.25], ["O", "8g", 0.1732, 0.6499, 0.25], ["N", "4c", 0, 0.643, 0.25], ["N", "8g", 0.0932, 0.3413, 0.25], ["H", "4c", 0, 0.766, 0.25]]}}, "notes_on_the_results": {"notes": ["DFT reaches this structure both by itself and after a learned potential has taken the relaxation's first steps. No distortion of lower symmetry was looked for, except any that an order of spins or orbitals brings, so the crystal may be unstable against one.", "Through its 1 O and 2 N, each C shares corners with 2 C (C–N–C 117 to 123°). That count leaves out K.", "The relaxed crystal is itself among the listed phases, and the Materials Project or the COD lists a sample in its space group.", "No moments survive from a start with parallel spins.", "The band gap is indirect, from a point near k = (1, 0.21, 0) to the zone-boundary point k = (0.5, 0.5, 0). The least direct gap lies at a point near k = (0.05, 0.53, 0.01). Here k is in the reciprocal axes of the conventional cell."]}, "run_times": {"relaxation_and_ground_state": ["r²SCAN single point, 2 runs (24 atoms, 36 k-points, spin-polarised): 25 s each on 4 vCPUs (AMD EPYC).", "r²SCAN single point (24 atoms, 144 k-points): 10 s on 16 vCPUs (AMD EPYC).", "r²SCAN relaxation (24 atoms, 36 k-points, 6 steps): 9 s on 16 vCPUs (AMD EPYC).", "r²SCAN relaxation (24 atoms, 3×3×3 k-mesh, 8 steps): 22 s on 4 vCPUs (AMD EPYC).", "r²SCAN single point with band energies, 2 runs (24 atoms, 36 k-points): 9 s (bands at 34 k-points) and 10 s (bands at 65 k-points) on 16 vCPUs (AMD EPYC).", "r²SCAN single point with band energies (24 atoms, 36 k-points, bands at 15 k-points): 16 s on 4 vCPUs (AMD EPYC).", "Together these used 16 vCPU-minutes."]}}